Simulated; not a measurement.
{"formula": "Y2Hf2O5S2", "space_group": "I4/mmm", "property": "shifts of the vibrations at Γ with pressure", "method": {"name": "harmonic modes at Γ, from force constants by perturbation theory in r²SCAN, in cells with 2% less and more volume, with the shape and atoms relaxed", "program": "The DFT code, with our own scripts for the modes and their slopes", "known_error": "In our tests on 14 insulators without moments, half of 62 measured slopes, all under 10 cm⁻¹ per GPa, were met within 0.4, and nine in ten within 1.1."}, "notes": ["A Grüneisen parameter is −d ln ν/d ln V, and a slope is that times the frequency over the bulk modulus, both at zero pressure and 0 K.", "In our tests, two codes' Grüneisen parameters differed by up to 0.15 for lines above 170 cm⁻¹, and mostly by up to 0.4 for those from 90 to 150, and none under 90 was compared. For a line near 90 cm⁻¹ that pressure softens fast, they were −5.9 and −4.4.", "Polar modes are taken at their transverse frequencies.", "Wavevectors q are in the reciprocal axes of the conventional cell.", "The values leave out spin–orbit coupling.", "The remaining notes are on the crystal's structure and ground state.", "The gap in r²SCAN is typically 20 to 30% too narrow, by our tests."], "caution": "Some of these results are doubtful; see the notes after them.", "values": {"highest_mode_slope_cm-1_per_GPa": 7.6, "highest_mode_gruneisen_parameter": 1.24, "least_gruneisen_parameter_of_modes_from_50_cm-1": -2.63, "modes": [{"frequency_cm-1": 53, "symmetry": "Eg", "allowed_in": "Raman", "gruneisen_parameter": -0.1, "slope_cm-1_per_GPa": 0.0, "kinetic_energy_and_motion": "Hf 62%, Y 24%"}, {"frequency_cm-1": 118, "symmetry": "Eu", "allowed_in": "infrared", "gruneisen_parameter": 1.7, "slope_cm-1_per_GPa": 1.4, "kinetic_energy_and_motion": "Y 46%, Hf 31%, S 17%"}, {"frequency_cm-1": 129, "symmetry": "Eg", "allowed_in": "Raman", "gruneisen_parameter": 2.1, "slope_cm-1_per_GPa": 1.9, "kinetic_energy_and_motion": "Y 69%, Hf 25%"}, {"frequency_cm-1": 154, "symmetry": "A2u", "allowed_in": "infrared", "gruneisen_parameter": 1.5, "slope_cm-1_per_GPa": 1.7, "kinetic_energy_and_motion": "Y 41%, Hf 39%, S 19%"}, {"frequency_cm-1": 155, "symmetry": "A1g", "allowed_in": "Raman", "gruneisen_parameter": 2.8, "slope_cm-1_per_GPa": 3.0, "kinetic_energy_and_motion": "Y 68%, Hf 17%"}, {"frequency_cm-1": 185, "symmetry": "Eu", "allowed_in": "infrared", "gruneisen_parameter": -2.63, "slope_cm-1_per_GPa": -3.4, "kinetic_energy_and_motion": "O 96%"}, {"frequency_cm-1": 194, "symmetry": "Eu", "allowed_in": "infrared", "gruneisen_parameter": 2.91, "slope_cm-1_per_GPa": 4.0, "kinetic_energy_and_motion": "S 73%, Y 27%"}, {"frequency_cm-1": 228, "symmetry": "A1g", "allowed_in": "Raman", "gruneisen_parameter": 1.46, "slope_cm-1_per_GPa": 2.4, "kinetic_energy_and_motion": "Hf 72%, Y 24%"}, {"frequency_cm-1": 235, "symmetry": "Eg", "allowed_in": "Raman", "gruneisen_parameter": 2.36, "slope_cm-1_per_GPa": 3.9, "kinetic_energy_and_motion": "S 91%"}, {"frequency_cm-1": 254, "symmetry": "Eg", "allowed_in": "Raman", "gruneisen_parameter": 1.42, "slope_cm-1_per_GPa": 2.5, "kinetic_energy_and_motion": "O 89%"}, {"frequency_cm-1": 257, "symmetry": "Eu", "allowed_in": "infrared", "gruneisen_parameter": 1.21, "slope_cm-1_per_GPa": 2.2, "kinetic_energy_and_motion": "O 89%"}, {"frequency_cm-1": 262, "symmetry": "A2u", "allowed_in": "infrared", "gruneisen_parameter": 2.95, "slope_cm-1_per_GPa": 5.4, "kinetic_energy_and_motion": "S 58%, Y 32%"}, {"frequency_cm-1": 299, "symmetry": "A1g", "allowed_in": "Raman", "gruneisen_parameter": 1.64, "slope_cm-1_per_GPa": 3.5, "kinetic_energy_and_motion": "S 95%"}, {"frequency_cm-1": 315, "symmetry": "B2u", "allowed_in": "neither Raman nor infrared", "gruneisen_parameter": 1.23, "slope_cm-1_per_GPa": 2.7, "kinetic_energy_and_motion": "O 100%"}, {"frequency_cm-1": 318, "symmetry": "B1g", "allowed_in": "Raman", "gruneisen_parameter": 1.2, "slope_cm-1_per_GPa": 2.7, "kinetic_energy_and_motion": "O 100%"}, {"frequency_cm-1": 435, "symmetry": "A2u", "allowed_in": "infrared", "gruneisen_parameter": 1.03, "slope_cm-1_per_GPa": 3.1, "kinetic_energy_and_motion": "O 81%"}, {"frequency_cm-1": 510, "symmetry": "A1g", "allowed_in": "Raman", "gruneisen_parameter": 0.89, "slope_cm-1_per_GPa": 3.2, "kinetic_energy_and_motion": "O 86%"}, {"frequency_cm-1": 612, "symmetry": "Eu", "allowed_in": "infrared", "gruneisen_parameter": 1.78, "slope_cm-1_per_GPa": 7.7, "kinetic_energy_and_motion": "O 97%; stretches Hf–O"}, {"frequency_cm-1": 612, "symmetry": "Eg", "allowed_in": "Raman", "gruneisen_parameter": 1.78, "slope_cm-1_per_GPa": 7.7, "kinetic_energy_and_motion": "O 97%; stretches Hf–O"}, {"frequency_cm-1": 865, "symmetry": "A2u", "allowed_in": "infrared", "gruneisen_parameter": 1.24, "slope_cm-1_per_GPa": 7.6, "kinetic_energy_and_motion": "O 96%; stretches Hf–O"}], "bulk_modulus_GPa": 142, "percent_change_of_axes_for_1_percent_of_volume": {"a": 0.34, "c": 0.33}}, "structure": {"cell": {"a": 3.91, "c": 23.669}, "sites": [["Y", "4e", 0, 0, 0.328], ["Hf", "4e", 0, 0, 0.0821], ["O", "2a", 0, 0, 0], ["O", "8g", 0, 0.5, 0.1071], ["S", "4e", 0, 0, 0.2073]], "relaxed_in": "r²SCAN", "starting_structure": "a calculated one from the Alexandria database"}, "ground_state": {"method": "r²SCAN", "program": "dft", "energy_above_hull_meV_per_atom": 26, "magnetic_order": "none"}, "notes_on_the_results": {"notes": ["Its harmonic spectrum, by frozen waves, has a mode of 36i cm⁻¹ at q = (1/2, 1/2, 0), so the crystal may distort at 0 K, and all of this is for the undistorted structure."]}, "run_times": {"this_property": ["r²SCAN relaxation in a fixed cell, 5 runs (11 atoms, 200 k-points): from 10 s (3 steps) to 16 s (5 steps) on 16 vCPUs (AMD EPYC), summing to 65 s.", "r²SCAN DFPT Γ-point phonons with their ground state, 3 runs (11 atoms, 100 k-points): 21 to 53 s each on 16 vCPUs (Intel Xeon), summing to 1.7 min.", "Together these used 44 vCPU-minutes."]}}